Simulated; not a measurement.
{"formula": "Y3Ag2Au", "space_group": "P4/mmm", "property": "electric field gradients and quadrupole couplings", "method": {"name": "r²SCAN", "program": "dft", "known_error": "These runs use's own PAW data, which differ from the ground state's."}, "notes": ["The gradients are for atoms at rest. Vzz is the tensor's principal value of largest size. A coupling is the size of eQVzz/h, for the isotope's tabulated quadrupole moment Q (Stone, IAEA, INDC(NDS)-0833, 2021). A site's number counts its element's sites in the structure's order.", "Spin–orbit coupling is left out, which can move the gradients at and beside Au. In our tests it moved some heavy elements' by next to nothing, and Bi's in Bi₂Se₃ by over half."], "caution": "Some of these results are doubtful; see the notes after them.", "values": {"sites": {"Y1": {"Vzz_1e21_V_per_m2": -0.52, "asymmetry": 0.0}, "Y2": {"Vzz_1e21_V_per_m2": 0.31, "asymmetry": 0.0}, "Ag": {"Vzz_1e21_V_per_m2": 0.89, "asymmetry": 0.0}, "Au": {"Vzz_1e21_V_per_m2": -4.34, "asymmetry": 0.0, "Vzz_axis": "along c", "isotope": "197Au", "quadrupole_coupling_size_MHz": 57.4, "highest_NQR_line_MHz": 28.7}}}, "structure": {"cell": {"a": 3.611, "c": 10.832}, "sites": [["Y", "1a", 0, 0, 0], ["Y", "2g", 0, 0, 0.3378], ["Ag", "2h", 0.5, 0.5, 0.1666], ["Au", "1d", 0.5, 0.5, 0.5]], "relaxed_in": "r²SCAN", "starting_structure": "a calculated one from the Alexandria database"}, "ground_state": {"method": "r²SCAN", "program": "dft", "energy_above_hull_meV_per_atom": 9, "magnetic_order": "none"}, "notes_on_the_results": {"notes": ["At Au, a coarser mesh of k-points changes the gradient by 7%.", "By Löwdin's projections in the DFT code, Au's d orbitals hold 9.59 electrons, and dxy + dx²−y² − (dxz + dyz)/2 − dz² is +0.01, with z along the axis of Vzz. These counts move charge from anions to cations, so they compare only between sites with like neighbours, and to about 0.03 electron. A positive imbalance makes Vzz more positive, but uneven p orbitals, which aren't counted, often outweigh it.", "The gradient at Au is less sure than the known error says. Those of linear gold(I) were 11 to 38% too small, and those of square-planar gold(III) up to 1.9 mm/s off, most of all where the measured one is near zero.", "At Y1, Y2 and Ag, a coarser mesh of k-points may change the gradient by up to a quarter, or by 0.04 × 10²¹ V/m² where it is small.", "The remaining notes are on the crystal's structure and ground state.", "Another structure of this formula, one from Alexandria in space group P-3m1, lies 5 meV per atom below the crystal."]}, "run_times": {"this_property": ["r²SCAN single point with electric field gradients (6 atoms, 2,890 k-points): 84 s on 4 vCPUs (Intel Xeon).", "r²SCAN single point with electric field gradients on a coarser k-mesh as a check (6 atoms, 1,296 k-points): 20 s on 4 vCPUs (Intel Xeon).", "r²SCAN single point (6 atoms, 588 k-points): 14 s on 4 vCPUs (AMD EPYC).", "Together these used 7.9 vCPU-minutes."]}}